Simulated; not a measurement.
{"material": "amorphous In₀.₇Hf₀.₃O₁.₆₅ on 4H-SiC", "family": "amorphous insulators on GaN and silicon carbide", "design": {"channel": "4H-SiC", "host": "In", "guest": "Hf", "share": 0.3, "nitrogen": 0}, "what": "band alignment of amorphous In₀.₇Hf₀.₃O₁.₆₅ on 4H-SiC(0001)", "method": "The line-up is the mean of 10 stacks in r²SCAN, and the insulator's edges are the median of 6 vibrating cells in dielectric-dependent PBE0. All were quenched with the learned potential PET-MAD. The channel's edges are HSE06's, with spin–orbit coupling. The code is our DFT code, but for the channel's lattice and spin–orbit shift and the permittivity, which are VASP's. The interfaces are abrupt, with no interlayer. A stack has a gap if r²SCAN gives it over 0.3 eV at its one k-point. The others are averaged in, and the barriers are unsound if they are the majority. The optical permittivity is from r²SCAN in VASP.", "check_against_measurements": {"summary": "Barriers for holes were compared with 18 photoemission values from three groups, mostly of simple oxides on GaN. A change of insulator within one group's values was 0.63 eV off, against 1.03 eV for predicting no change, but among the metal oxides alone it was hardly better than predicting no change. Barriers for electrons failed the same check (1.6 eV off, no better than no change), and oxynitrides, the interface's own dipole and the other properties are unchecked.", "properties": {"barrier for holes": {"bar": "missed, with an error in a change of 0.63 eV, where 0.5 was allowed and predicting no change gives 1.03", "least_change_taken_as_resolved": "0.65 eV"}}, "failed": {"barrier for electrons": "an error in a change of 1.63 eV, against a bar of 0.50 and 1.60 for predicting no change"}}, "known_limit": "Against 12 measured cases on GaN and SiC, ten of this method's conduction edges were within about 0.8 eV, as often high as low. MgO's was about 3 eV too low, and that of an oxide of Al and Ti 1.5 eV too high. So a change in the barrier for electrons between insulators was no better than predicting none.", "caveats": ["By our own rule, a cell is partly crystallised if its cations' strongest Bragg peak is over half a perfect crystal's. Glassy ones have 0.15 to 0.4 of it, and some lie between.", "The hybrid's gaps of these glasses can miss those of real films by about 2 eV either way. Silica's is 9.9 eV against a measured 8.9 (Afanas'ev and Stesmans, 2000), and MgO's barriers on GaN are 2.3 eV for holes and 0.1 for electrons, against a measured 1.2 and 2.8 (Supardan and colleagues, 2019)."], "percent_of_stacks_with_a_gap": 90.0, "channel_gap_ev": 3.137, "values": {"electron_barrier_ev": -1.712, "hole_barrier_ev": 2.178, "insulator_gap_ev": 3.603, "density_g_cm3": 7.425, "optical_permittivity": 4.184}, "standard_errors_of_sampling": {"electron_barrier_ev": 0.121, "hole_barrier_ev": 0.12, "insulator_gap_ev": 0.036, "density_g_cm3": 0.118, "optical_permittivity": 0.051}, "partly_crystallised_but_counted_with_the_rest": {"stacks": "0 of 10", "cells_of_the_glass": "0 of 6"}, "definitions": "The barrier for holes is the channel's valence edge less the insulator's, and that for electrons is the insulator's conduction edge less the channel's. By our own rule, the glass's valence edge passes over one filled level for every 20 anions, which in oxides usually puts it 0.2 to 0.7 eV under the highest, and with nitrogen can put it further. Its conduction edge passes over up to as many empty levels that are spread over fewer than ten atoms.", "run_times": ["r²SCAN and HSE06 on the channel's crystal in our DFT code (8 atoms): 8 s on 16 vCPUs (Intel Xeon).", "melt, quench and vibrations of the glass with PET-MAD, 6 runs (106 atoms): 1,119 to 2,034 s each on 4 vCPUs (AMD EPYC, Intel Xeon).", "r²SCAN relaxation of the glass in our DFT code, 6 runs (106 atoms): 276 to 663 s each on 16 vCPUs (AMD EPYC, Intel Xeon).", "levels of the glass in our DFT code, once with HSE06 and twice with dielectric-dependent PBE0, 6 runs (106 atoms): 383 to 657 s each on 16 vCPUs (AMD EPYC, Intel Xeon).", "melt and quench of the insulator on the channel with PET-MAD, 10 runs (286 atoms): 1,077 to 3,033 s each on 16 vCPUs (AMD EPYC).", "r²SCAN relaxation of the stack in our DFT code, 10 runs (382 atoms): 238 to 387 s each on 16 vCPUs (AMD EPYC, Intel Xeon)."]}